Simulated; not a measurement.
{"formula": "MgPd4PtAs", "space_group": "P4/mmm", "property": "optical response and colour of a metal", "method": {"name": "r²SCAN", "program": "dft", "known_error": "In our tests on 21 metals, its reflectance near 633 nm missed the measured one by 4 percentage points in the median, but by 19 to 28 in copper, TiN and AuAl₂, and in an earlier test by 38 in VN."}, "notes": ["The spectrum is that of independent particles, without local fields or spin–orbit coupling. The free electrons' damping isn't calculated, but taken as 0.1 eV. The transitions between bands are smeared by 0.1 eV, and their lifetimes, which would smooth peaks and dips, are left out.", "A reflectance is a flat surface's at normal incidence, and the colour is that of its mirror reflection in daylight. They and ε are means over polarisations. The film is free-standing and has that mean ε, and the sunlight is AM1.5G. The sphere is far smaller than the wavelength, and a value for a range is a mean over photon energy.", "The lowest plasmon is taken as the first energy at which ε₁ rises through zero with an ε₂ under 2, or under 5 if that zero is sharp."], "values": {"unscreened_plasma_energy_of_free_electrons_eV": 4.34, "least_unscreened_plasma_energy_over_polarisations_eV": 4.0, "polarisation_of_plasmon_and_onset": "along c", "lowest_plasmon_eV": null, "interband_onset_eV": null, "reflectance_percent": {"450 nm": 55, "550 nm": 60, "633 nm": 63, "650 nm": 63}, "permittivity_at_633_nm": {"ε1": -7.6, "ε2": 24}, "interband_ε2": {"0.5 eV": 23, "0.75 eV": 48, "1 eV": 33, "1.25 eV": 42, "1.5 eV": 36, "2 eV": 23, "3 eV": 13, "5 eV": 5.0}, "plasmonic_quality_−ε1/ε2_at_633_nm": 0.32, "colour_CIELAB": {"L*": 82, "a*": 1, "b*": 4, "C*": 5}, "sunlight_absorbed_by_an_opaque_piece_percent": 38, "daylight_through_a_10_nm_film_percent": 22, "width_of_hyperbolic_range_eV": 0.0, "absorption_of_a_small_sphere_in_water_um2_per_um3": {"400 to 700 nm": 16, "700 to 1350 nm": 3.8}, "mean_interband_ε2_from_800_to_2500_nm": 38}, "structure": {"cell": {"a": 3.966, "c": 7.008}, "sites": [["Mg", "1a", 0, 0, 0], ["Pd", "4i", 0, 0.5, 0.2847], ["Pt", "1c", 0.5, 0.5, 0], ["As", "1d", 0.5, 0.5, 0.5]], "relaxed_in": "r²SCAN", "starting_structure": "a calculated one from the Open Quantum Materials Database"}, "ground_state": {"method": "r²SCAN", "program": "dft", "energy_above_hull_meV_per_atom": 0, "magnetic_order": "none"}, "notes_on_the_results": {"notes": ["The free electrons' plasma energy is 4.34 eV (4.0 across c and 4.9 along c). The plasmon is given for light polarised along c, where the crystal conducts best. That polarisation's ε₁ first rises through zero at 0.81 eV, but with an ε₂ of 30 that is too damped to count as a plasmon. That polarisation has no plasmon up to 24 eV.", "Up to 8 eV, the mean ε₂ of the transitions between bands has local peaks of 47 at 0.8 eV and 42 at 1.3 eV. For light polarised along c, the ε₂ of the transitions between bands is already over 1 at 0.3 eV, the lowest energy that is looked at, so no onset is given.", "At 633 nm, depending on the polarisation, it reflects 64% across c and 61% along c, a contrast of 3 points.", "The absorption of a small sphere of it in water has no strong, clear peak between 0.5 and 5 eV, but rises to 82 μm² per μm³ by 5 eV. The sphere's plasmon needs ε₁ near −3.5 and a small ε₂.", "From 7.05 eV to 8 eV, the highest that is looked at, ε₁ is negative for one polarisation and positive for another, and that is the widest of several such stretches. But to count as hyperbolic it has to be larger in size than ε₂ in both, and no such range is 0.05 eV wide. Within that stretch it comes nearest at 7.76 eV, where ε is 0.26 + 3.3i across c and −0.45 + 3.4i along c."]}, "run_times": {"this_property": ["r²SCAN single point with independent-particle optics (7 atoms, 512 k-points, 118 bands, k·p interpolation between the k-points): 1.7 min on 4 vCPUs (AMD EPYC)."]}}